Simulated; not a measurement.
{"formula": "WCrMn2Fe2Al2", "space_group": "P-4m2", "property": "plasma frequency and Fermi velocity", "method": {"name": "r²SCAN", "program": "The DFT code and BoltzTraP2 26.3.1", "known_error": "In our tests on 28 metals, its plasma frequencies missed the measured ones by 13% in the median and were mostly too high, most of all in the magnets Fe and FeSn, at 1.7 and 2.6 times the measured."}, "notes": ["BoltzTraP2 interpolated the bands from 105 irreducible k-points. The sums over the Fermi surface are at 300 K, without spin–orbit coupling. The plasma frequency is Drude's, unscreened. All electrons are taken to have one mean free path λ, which isn't calculated. Correlations that make electrons heavier are left out.", "These are the figures of the magnetic order that is given, and can change much with that order.", "The remaining notes are on the crystal's structure and ground state.", "r²SCAN puts the magnetic metals Cr, Fe and Co too low in energy beside many of their compounds, so one that has been made can seem unstable, most of all where that element is among its competing phases.", "r²SCAN can give a metal moments that are too large, or that the real one lacks, and can choose the wrong order."], "structure": {"cell": {"a": 4.184, "c": 6.2}, "sites": [["W", "1a", 0, 0, 0], ["Cr", "1c", 0.5, 0.5, 0.5], ["Mn", "2g", 0, 0.5, 0.2554], ["Fe", "2g", 0, 0.5, 0.7583], ["Al", "1b", 0.5, 0.5, 0], ["Al", "1d", 0, 0, 0.5]], "relaxed_in": "r²SCAN", "starting_structure": "a calculated one from the Open Quantum Materials Database"}, "values": {"plasma_frequency_eV": 2.64, "rms_fermi_velocity_1e5_m_per_s": 2.06, "resistivity_times_mean_free_path_1e-16_ohm_m2": 15.9, "lowest_plasma_frequency_eV": 1.32, "highest_plasma_frequency_eV": 3.1, "resistivity_times_mean_free_path_along_best_axis_1e-16_ohm_m2": 11.9, "resistivity_times_mean_free_path_along_worst_axis_1e-16_ohm_m2": 47.6}, "ground_state": {"method": "r²SCAN", "program": "dft", "energy_above_hull_meV_per_atom": 112, "magnetic_order": "antiferromagnetic"}, "notes_on_the_results": {"notes": ["The plasma frequency is 3.10 eV in the ab plane and 1.32 along c, with a root mean square of 2.64. On their own k-mesh, these sums have 0.86 states per eV and atom at the Fermi level.", "The resistivity times λ is 11.9 × 10⁻¹⁶ Ω m² in the ab plane and 47.6 along c, with a harmonic mean of 15.9."]}, "run_times": {"this_property": ["r²SCAN single point with band energies, 3 runs (16 atoms, 392 k-points, spin-polarised): from 33 s (bands at 45 k-points) to 92 s (bands at 320 k-points) on 16 vCPUs (AMD EPYC), summing to 2.8 min.", "BoltzTraP2, band interpolation and Boltzmann transport, 2 runs (16 atoms, 16 bands): 6 s (45 irreducible k-points) and 6 s (105 irreducible k-points) on 4 vCPUs (Intel Xeon).", "Together these used 45 vCPU-minutes."]}}